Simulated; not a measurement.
{"step": "SiH3Cl* → SiH3* + Cl*", "covered_by": "Br*, 8 in the cell, or 6.5 a nm²", "face": "tetragonal MoSi₂(112)", "about": "Part of a network of reactions for the thermal atomic layer deposition of MoSi2 on itself. The slab was cut from the crystal at rev-vdW-DF2's lattice (a = 3.215, c = 7.867 Å), and is 8.3 Å thick, with its lowest 57% of atoms held and Si outermost. In rev-vdW-DF2 it had the lowest surface energy of 19 endings of 9 low-index faces that aren't polar, each in its smallest cell, at chemical potentials midway between those of the film's equilibria with its two neighbouring solids. In rev-vdW-DF2's tests of this slab with Cl, CO and an adatom, a finer k-mesh than the energies' moved an energy of adsorption by up to 0.02 eV (1.8%), a wider cell (where the site was the same) by 0.03 eV (2.3%), and more held layers by 0.09 eV (7.4%), where the percentages are of those energies' mean size. Its outer atoms shift off their symmetric places, in patterns that lie within 0.02 eV a cell of one another. The film is taken to be this form of the crystal, though it may grow in another, or be amorphous.", "method": "Plane-wave PAW DFT in our DFT code. rev-vdW-DF2 made the structures and vibrations, from starts that learned potentials proposed, and r²SCAN+rVV10, optB88-vdW and RPBE are single points on those structures. optB88-vdW is close kin to rev-vdW-DF2, so their agreement shows little. RPBE has no dispersion, so it binds large fragments too weakly, to the slab and to each other. A star marks what is adsorbed. Energies are electronic, with no zero-point energy unless they say so. PET-MAD ran with D3 dispersion. The slab is Mo24Si60, with its lowest 48 atoms held, in a cell of 1.24 nm² by 27.5 Å, with a dipole correction. Its k-mesh is 2×2 shifted for structures and 3×3 for energies, which are extrapolated from a Gaussian smearing of 0.2 eV. Each energy had a search for lower electronic states. rev-vdW-DF2's also tested for a magnet, and the other methods have spin only where it found one. In a bond or a structure the slab's atoms are marked (s) and the layer's (l), and z is from the slab's highest atom under the layer alone. Atoms count as bonded within 1.22 times the sum of their covalent radii plus 0.1 Å, and hollows of different stacking aren't told apart. Wavenumbers are with the slab held still, so by the reduced mass the stretch of a bond to one of its atoms is too low, by up to about half where that atom is much the lighter. The layer is held still too, so the stretch of a heavy atom's bond to one of its light atoms can be several times too low. The layer's copies are spectators, and whatever the equation names is added to them. Every structure has that same count, which stay whole on the slab but are arranged anew, and its energy is taken against the layer alone, as its own search arranged it, which needn't be the lowest way. What is added can squeeze the spectators into the rest of a small cell, which can cost more than on a wide face at this coverage. Only a metal atom that is added, bare or in a complex, may bond to spectators, and not if one of its ligands is their like. Any other bond to one counts as another species, and so as another step. Whether such a layer would form, or last at a process's temperature, isn't tested here. Each reactant and product is at its lowest found, in a cell of its own with the whole layer. But SiH3Cl* was sought by landing the free molecule, so a lower form may lie behind a barrier. A path may pass through such a form, and the values still count from the given one.", "the_layer_alone_in_rev-vdW-DF2": {"copies_by_their_bonds": {"Br to 1 Si": 6, "Br to 1 Mo and 1 Si": 2}, "it_rebuilds_the_face": "It moves atoms of the slab by up to about 0.9 Å."}, "search": "The learned potential PET-MAD began 18 scans and 40 guesses with the bonds half made, tried tops in 96 further arrangements of the spectators, and refined the lowest. DFT tried 1 of its lowest paths, and a lower one may exist. Moves between sites, of the spectators too, are taken to be faster than the step.", "known_errors": ["Against 15 barriers of small molecules on Ru, Rh, Ir and NiAl, derived from measurements (three are those of functionals that match molecular beams, one of them RPBE), the mean absolute error was 0.41 eV (46% of the mean size) in rev-vdW-DF2, 0.50 (55%) in r²SCAN+rVV10, 0.35 (39%) in optB88-vdW and 0.16 (18%) in RPBE. On average rev-vdW-DF2 put the 7 from the gas 0.56 eV (77%) too low, the 5 splittings on the surface 0.29 eV (31%) too low and the 3 recombinations 0.28 eV (22%) too high. In rev-vdW-DF2, 29 differences between them of over 0.2 eV (0.87 on average) were 58% off, and 86% had the right sign. So rev-vdW-DF2 missed our pass mark (0.2 eV and 25%, with differences under 50% off and 85% right in sign). RPBE met it. Trends between faces are barely tested. No measured case had a halogen, a precursor or a large ligand, or was on Mo or a silicide.", "That check is of clean faces. Among spectators only two values were checked, water's binding among O on Ru and CO's barrier to burning among O on Rh (with 0.44 of a layer, against the measured 0.5), and the mean absolute error was 0.18 eV (20% of the mean size) in rev-vdW-DF2, 0.33 (37%) in r²SCAN+rVV10, 0.18 (21%) in optB88-vdW and 0.27 (30%) in RPBE. These are too few for a pass.", "A lower arrangement may exist. A fragment that is no step's reactant has seldom had such a start.", "Of 161 random states and tops on covered faces, a search twice as long from another seed found one lower by over 0.1 eV for 29 (18%), by 1.12 eV at most, and only a higher one for 25. It found one for 1 of the 2 that had none.", "In 14 random cases with no spin in the narrower cells, VASP's r²SCAN+rVV10 gave the saddles' heights over their two ends within 0.008 eV of this program's on average (1.0% of their mean size), and 0.04 eV at worst."], "outcome": "The top is a saddle that was converged on DFT's forces, with a negative curvature along its mode. DFT relaxations from its two sides gave the structures before and after it. Those could stop at 0.05 eV/Å, so either may be a shelf and no true minimum.", "top_above_the_reactants_eV": {"covered": {"r²SCAN+rVV10": 2.22, "optB88-vdW": 2.12, "RPBE": 2.76}, "clean": {"rev-vdW-DF2": 0.34, "r²SCAN+rVV10": 0.41, "optB88-vdW": 0.41, "RPBE": 0.52}}, "top_above_the_free_molecule_eV": {"covered": {"r²SCAN+rVV10": 1.83, "RPBE": 3.05, "signs": "agree"}, "clean": {"rev-vdW-DF2": 0.0, "r²SCAN+rVV10": 0.06, "optB88-vdW": 0.01, "RPBE": 0.66}}, "top_above_the_products_eV": {"covered": {"r²SCAN+rVV10": 2.13, "optB88-vdW": 1.99, "RPBE": 1.8}, "clean": {"rev-vdW-DF2": 1.53, "r²SCAN+rVV10": 1.73, "optB88-vdW": 1.6, "RPBE": 1.74}}, "reaction_energy_eV": {"covered": {"rev-vdW-DF2": 0.16, "r²SCAN+rVV10": 0.08, "optB88-vdW": 0.13, "RPBE": 0.96, "range": "0.88 eV, 265% of their mean size (0.08 eV without RPBE)", "signs": "agree"}, "clean": {"rev-vdW-DF2": -1.19, "r²SCAN+rVV10": -1.32, "optB88-vdW": -1.19, "RPBE": -1.22}}, "rise_of_the_top_from_the_clean_face_eV": {"r²SCAN+rVV10": 1.77, "optB88-vdW": 1.65, "RPBE": 2.39, "signs": "agree"}, "rates": {"about": "By transition-state theory, at kT/h over the highest in free energy of the top and the two sides, with no tunnelling, diffusion or count of equivalent paths. Where two fragments meet, a constant is per site, and is to be multiplied by both coverages. The adsorbate's atoms vibrate harmonically on a rigid slab, with imaginary modes and those under 50 cm⁻¹ raised to that, which understates the entropy of what is loosely bound. They leave out the layer's own vibrations and the entropy of its arrangements.", "°C": [200, 300, 400], "forward": {"rev-vdW-DF2_zero_point_change_to_the_top_eV": -0.03, "rev-vdW-DF2_prefactor_over_the_top_at_300_°C_per_s": "6.3e+11", "log10_rate_constant_per_s": {"rev-vdW-DF2": [-9.4, -5.7, -3.1], "r²SCAN+rVV10": [-11.5, -7.4, -4.5], "optB88-vdW": [-10.5, -6.6, -3.8], "RPBE": [-17.2, -12.1, -8.6], "range": [7.8, 6.4, 5.5], "range_without_RPBE": [2.1, 1.7, 1.4]}}, "backward": {"rev-vdW-DF2_zero_point_change_to_the_top_eV": -0.01, "rev-vdW-DF2_prefactor_over_the_top_at_300_°C_per_s": "6.1e+12", "log10_rate_constant_per_s": {"rev-vdW-DF2": [-7.0, -3.6, -1.1], "r²SCAN+rVV10": [-9.9, -5.9, -3.1], "optB88-vdW": [-8.4, -4.7, -2.1], "RPBE": [-6.3, -2.9, -0.6], "range": [3.6, 3.0, 2.5], "range_without_RPBE": [2.9, 2.3, 2.0]}}, "from_the_gas": {"about": "Of an ideal gas that is trapped at every collision, and then either leaves or takes this step, on 15 sites a nm². It assumes a free way to where the path begins, which may be a ready hole in the layer, so the real chance may be orders of magnitude lower.", "collisions_per_site_and_s_at_10_Pa": [9900.0, 9000.0, 8300.0], "log10_chance_per_collision_if_the_way_in_is_free": {"rev-vdW-DF2": [-21.9, -18.6, -16.3], "r²SCAN+rVV10": [-23.6, -20.0, -17.5], "optB88-vdW": [-21.9, -18.6, -16.3], "RPBE": [-36.6, -30.8, -26.7], "range": [14.7, 12.2, 10.4], "range_without_RPBE": [1.7, 1.4, 1.2]}}}, "in_rev-vdW-DF2": {"apart": {"SiH3Cl*": "it lies clear of the slab", "Cl*": "Cl to 1 Mo and 1 Si", "SiH3*": "Si to 1 Si"}, "along_the_path": {"before": {"eV_against_the_top_on_the_structures_mesh": -1.36, "parting_Si1–Cl5_Å": 2.09, "bonded": "it lies clear of the slab"}, "top": {"eV_against_the_top_on_the_structures_mesh": 0.0, "parting_Si1–Cl5_Å": 2.35, "bonded": "Si to 1 Si; Cl to 1 Si"}, "after": {"eV_against_the_top_on_the_structures_mesh": -0.79, "parting_Si1–Cl5_Å": 3.4, "bonded": "Si to 1 Si; Cl to 1 Si"}}, "at_the_top": {"bonds_to_the_slab_Å": {"Si1–Si(s)": [2.73], "Cl5–Si(s)": [2.56]}, "own_bonds_Å": {"Si1–H2": 1.48, "Si1–H3": 1.49, "Si1–H4": 1.51, "Si1–Cl5": 2.35}, "bader_charge_e": -0.18, "bader_charges_e": {"Si1": 2.34, "H2": -0.63, "H3": -0.63, "H4": -0.62, "Cl5": -0.63}, "work_function_eV": {"the_layer_alone": 5.46, "with_it": 5.33}, "wavenumbers_cm-1": "214i 55 115 138 171 209 273 529 594 836 883 974 2028 2133 2200", "to_the_nearest_spectators_Å": ["H2–Br(l) 2.86", "Si1–Br(l) 3.20", "Cl5–Br(l) 3.32"], "structure_Å": "Si1 0.00 0.00 2.56; H2 1.45 0.06 2.88; H3 -0.84 -0.32 3.75; H4 -0.47 1.38 2.18; Cl5 -0.06 -2.31 2.11; Si(s) 0.11 -0.12 -0.17; Si(s) 0.25 -2.48 -0.42; Br(l) 3.66 -0.44 1.14; Br(l) -2.85 -0.47 1.17; Br(l) 2.93 -3.75 2.19"}}, "notes": ["In RPBE the reactant lies above the free molecule at this structure, so barriers and rates from that state mean little there."], "notes_on_the_results": {"doubts": ["SiH3Cl*, with the layer, moves an atom of the slab by about 0.91 Å, so it doesn't simply lie on the face as that was cut.", "Cl*, with the layer, moves an atom of the slab by about 1.38 Å, so it doesn't simply lie on the face as that was cut.", "SiH3*, with the layer, moves an atom of the slab by about 1.1 Å, so it doesn't simply lie on the face as that was cut.", "The top, with the layer, moves an atom of the slab by about 0.86 Å, so it doesn't simply lie on the face as that was cut."]}, "run_times": ["a search for a fragment's layers with the learned potential PET-MAD (102 atoms): 2,178 s on 16 vCPUs (AMD EPYC).", "anneals by molecular dynamics, and relaxations with a learned potential, and not DFT (92 atoms): 84 s on one shared H100.", "relaxations with a learned potential, and not DFT (92 atoms): 2 s on one shared H100.", "rev-vdW-DF2 relaxation of a slab in our DFT code, 5 runs (92 atoms): 58 to 86 s each on 16 vCPUs (AMD EPYC).", "rev-vdW-DF2 single point on a slab in our DFT code, with a search for lower electronic states, 4 runs (92 to 97 atoms): 41 to 578 s each on 16 vCPUs (AMD EPYC, Intel Xeon).", "a search for a fragment's poses with the learned potential PET-MAD (89 atoms): 198 s on 16 vCPUs (AMD EPYC).", "a search for a step's saddles with the learned potential PET-MAD, 2 runs (89 to 97 atoms): 928 to 2,569 s each on 16 vCPUs (AMD EPYC).", "a search for a fragment's poses among spectators with the learned potential PET-MAD (97 atoms): 441 s on 16 vCPUs (AMD EPYC).", "rev-vdW-DF2 search for a saddle and its ends in our DFT code, with the learned potential PET-MAD choosing the steps (97 atoms): 886 s on 16 vCPUs (Intel Xeon).", "r²SCAN+rVV10 single point on a slab in our DFT code, with a search for lower electronic states, 2 runs (92 to 97 atoms): 124 to 133 s each on 16 vCPUs (AMD EPYC).", "optB88-vdW single point on a slab in our DFT code, with a search for lower electronic states, 2 runs (92 to 97 atoms): 49 to 91 s each on 16 vCPUs (AMD EPYC).", "RPBE single point on a slab in our DFT code, with a search for lower electronic states, 2 runs (92 to 97 atoms): 52 to 54 s each on 16 vCPUs (AMD EPYC, Intel Xeon).", "rev-vdW-DF2 force constants of an adsorbate by finite differences in our DFT code (97 atoms): 422 s on 16 vCPUs (AMD EPYC)."]}